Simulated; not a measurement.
{"formula": "La4BiTe2Se", "space_group": "P2/m", "property": "electric field gradients and quadrupole couplings", "method": {"name": "r²SCAN+rVV10", "program": "dft", "known_error": "In our tests on 74 crystals, 83 quadrupole couplings of various elements lay typically 10% from the measured ones, and within 25% four times in five, though small ones can be far off."}, "notes": ["The gradients are for atoms at rest. Vzz is the tensor's principal value of largest size. A coupling is the size of eQVzz/h, for the isotope's tabulated quadrupole moment Q (Stone, IAEA, INDC(NDS)-0833, 2021, and for Bi arXiv:2503.19488). A site's number counts its element's sites in the structure's order. The gradients are calculated with harder PAW data than usual, which can change the gradients at elements other than Bi by about a tenth.", "Spin–orbit coupling is left out, which can move the gradients at and beside Bi and Te. In our tests it moved some heavy elements' by next to nothing, and Bi's in Bi₂Se₃ by over half."], "caution": "Some of these results are doubtful; see the notes after them.", "structure": {"cell": {"a": 7.866, "b": 4.519, "c": 7.87, "beta": 109.27}, "sites": [["La", "2m", 0.2685, 0, 0.767], ["La", "2n", 0.2604, 0.5, 0.2421], ["Bi", "1a", 0, 0, 0], ["Te", "1f", 0, 0.5, 0.5], ["Te", "1g", 0.5, 0, 0.5], ["Se", "1e", 0.5, 0.5, 0]], "relaxed_in": "r²SCAN+rVV10", "starting_structure": "a calculated one from the Alexandria database"}, "values": {"sites": {"La1": {"Vzz_1e21_V_per_m2": -3.82, "asymmetry": 0.06, "isotope": "139La", "quadrupole_coupling_size_MHz": 19.0, "highest_NQR_line_MHz": 4.08}, "La2": {"Vzz_1e21_V_per_m2": 3.84, "asymmetry": 0.13, "isotope": "139La", "quadrupole_coupling_size_MHz": 19.1, "highest_NQR_line_MHz": 4.09}, "Bi": {"Vzz_1e21_V_per_m2": 1.96, "asymmetry": 0.57, "Vzz_axis": "at 49° to its shortest bond (to La)", "isotope": "209Bi", "quadrupole_coupling_size_MHz": 20.0, "highest_NQR_line_MHz": 3.24}, "Te1": {"Vzz_1e21_V_per_m2": 1.98, "asymmetry": 0.22}, "Te2": {"Vzz_1e21_V_per_m2": -1.64, "asymmetry": 0.21}, "Se": {"Vzz_1e21_V_per_m2": -1.03, "asymmetry": 0.08}}}, "ground_state": {"method": "r²SCAN+rVV10", "program": "dft", "energy_above_hull_meV_per_atom": 22, "magnetic_order": "none"}, "notes_on_the_results": {"notes": ["At Bi, a coarser mesh of k-points changes the gradient by 8%.", "By Löwdin's projections, Bi's p orbital along the axis of Vzz holds 1.28 electrons, and the two across it 1.27 each on average. These counts move charge from anions to cations, so they compare only between sites with like neighbours, and to about 0.03 electron. In our tests an imbalance of under 0.2 electron followed the gradient poorly.", "At La1, La2, Te1, Te2 and Se, a coarser mesh of k-points may change the gradient by up to a quarter, or by 0.04 × 10²¹ V/m² where it is small."]}, "run_times": {"this_property": ["r²SCAN+rVV10 single point with electric field gradients, 2 runs (8 atoms, 800 eV cutoff): 1.7 min (686 k-points) and 2.0 min (1,458 k-points) on 16 vCPUs (AMD EPYC).", "r²SCAN+rVV10 single point (8 atoms, 336 k-points): 22 s on 16 vCPUs (AMD EPYC).", "Together these used 64 vCPU-minutes."]}}